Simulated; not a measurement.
{"formula": "Cs3Hg2CdF9", "space_group": "P-3m1", "property": "refractive index and optical absorption", "method": {"name": "r²SCAN by independent particles, moved to HSE06's gap, without excitons, local fields, phonons or spin–orbit coupling", "program": "dft", "known_error": "In our tests on 54 crystals with direct gaps over 1.2 eV, it missed the refractive index measured below the gap by 3% on average, while Abbe numbers were about a quarter too high, and absorption near the edge was often only half the measured."}, "notes": ["If p, d or f levels of Hg form a band edge, spin–orbit coupling mixes them, which can brighten a weak or forbidden transition, though not one that parity forbids, and can shrink the spread between polarisations.", "The onsets share the error of HSE06's gap. In our tests on 31 oxides and halides of Zn, Cd, Ga, In, Ge, Sn or Sb, HSE06's gap was nearly always narrower than the measured one, by 0.55 eV on average.", "Coordinates of k are in the reciprocal axes of the conventional cell.", "The remaining notes are on the crystal's structure and ground state.", "The gap of a halide in r²SCAN is typically 25 to 35% too narrow, by our tests."], "caution": "Some of these results are doubtful; see the notes after them.", "structure": {"cell": {"a": 6.432, "c": 7.88}, "sites": [["Cs", "1a", 0, 0, 0], ["Cs", "2d", "1/3", "2/3", 0.331], ["Hg", "2d", "1/3", "2/3", 0.828], ["Cd", "1b", 0, 0, 0.5], ["F", "3e", 0.5, 0, 0], ["F", "6i", 0.1634, 0.8366, 0.6624]], "relaxed_in": "r²SCAN", "starting_structure": "a calculated one from the Alexandria database"}, "values": {"refractive_index_at_long_wavelengths": 1.64, "electronic_permittivity": 2.68, "refractive_index_at_589_nm": 1.66, "birefringence_at_long_wavelengths": 0.001, "birefringence_at_589_nm": 0.001, "abbe_number": 40, "onset_of_direct_absorption_at_1_per_μm_eV": 5.09, "onset_above_band_gap_eV": 1.89, "onset_of_direct_absorption_at_10_per_μm_eV": 5.55, "direct_absorption_at_589_nm_per_μm": 0, "efficiency_of_an_ideal_solar_cell_0.5_μm_thick_by_direct_absorption_percent": 0.3}, "ground_state": {"method": "r²SCAN", "program": "dft", "energy_above_hull_meV_per_atom": 0, "magnetic_order": "none"}, "notes_on_the_results": {"notes": ["Every transition is moved up by 1.25 eV, which makes the least direct gap 3.58 eV, as in HSE06. The band gap in HSE06 is 3.20 eV, and without phonons nothing is absorbed between the two.", "The transition across r²SCAN's least direct gap, at a point near k = (0.06, 0, 0.12), is weak: its Kane energy 2|p|²/m is 0.05 eV, as a mean over polarisations (0.07 across c and 0.00 along c). The first transition at that point whose mean Kane energy is 1 eV or more lies 1.67 eV higher.", "Direct absorption that is under 1 per μm, but can still matter in a thick piece, begins at the least direct gap of 3.58 eV.", "Some polarisation reaches 1 per μm at 4.87 eV, and at 5.14 eV all of them do, a spread of 0.27 eV. By axis, it is first reached at 4.87 eV across c and 5.14 eV along c.", "Up to 11 eV, the mean ε₂, smoothed by 0.1 eV, has peaks of 1.9 at 6.1 eV, 2.0 at 6.5 eV, 1.3 at 7.7 eV and 1.0 at 9.5 eV.", "Sunlight (AM1.5G) offers 1.1 mA/cm² above the band gap of 3.20 eV, of which a film 500 nm thick on a mirror, with no reflection at its front, absorbs 0.1 by direct transitions. With only the radiative loss of a perfect absorber with that gap, a film's efficiency would be 0.3%. With so indirect a gap a real film also absorbs with a phonon's help, as silicon does, and could be far more efficient.", "Spin–orbit coupling, which is left out, narrows the least direct gap by 0.11 eV, and may move the onsets by as much."]}, "run_times": {"this_property": ["HSE06 single point with band energies (15 atoms, 36 k-points, bands at 3 k-points): 35 s on 16 vCPUs (Intel Xeon).", "r²SCAN single point with independent-particle optics (15 atoms, 72 k-points, 131 bands, k·p interpolation between the k-points): 52 s on 4 vCPUs (Intel Xeon).", "r²SCAN single point with independent-particle optics (15 atoms, 72 k-points, 1 k-point for the optics, 24 empty bands): 14 s on 4 vCPUs (Intel Xeon).", "Together these used 14 vCPU-minutes."]}}